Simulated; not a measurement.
{"formula": "Lu2Si2O7", "space_group": "P2_1/c", "property": "dielectric response", "method": {"name": "r²SCAN perturbation theory, at 0 K", "program": "dft", "known_error": "In our tests against measurements, in r²SCAN, electronic permittivities of main-group and closed-shell compounds were typically 4% too high (65 crystals), and static ones under 20 were 4% off (85, mostly measured at room temperature)."}, "notes": ["The indices and the reflectance, at normal incidence, hold well below the gap and above the vibrations, and the polarisability is by Clausius and Mossotti's relation. A single permittivity is a mean over directions, and the single index and the reflectance follow from the mean electronic permittivity. The principal indices are listed lowest first, and the birefringence is their spread.", "Tensors have x along a and y in the plane of a and b, and a Born tensor is that of the atom at its site's listed position, with a row for each direction of the field. An element's sites are numbered in the structure's order.", "The listed frequencies are harmonic, at Γ and transverse, with each degenerate set given once. Stability away from Γ wasn't calculated.", "The remaining notes are on the crystal's structure and ground state.", "The gap in r²SCAN is typically 20 to 30% too narrow, by our tests."], "structure": {"cell": {"a": 4.703, "b": 10.629, "c": 5.492, "beta": 96.25}, "sites": [["Lu", "4e", 0.3912, 0.1512, 0.5925], ["Si", "4e", 0.1396, 0.613, 0.3534], ["O", "2a", 0, 0, 0], ["O", "4e", 0.1198, 0.2045, 0.2567], ["O", "4e", 0.2958, 0.5504, 0.1301], ["O", "4e", 0.3779, 0.684, 0.5412]], "relaxed_in": "r²SCAN", "starting_structure": "a calculated one from the Open Quantum Materials Database"}, "values": {"static_permittivity": 8.97, "electronic_permittivity": 3.13, "ionic_permittivity": 5.84, "refractive_index": 1.77, "principal_refractive_indices": [1.738, 1.782, 1.79], "birefringence": 0.052, "reflectance_below_the_gap": 0.077, "electronic_polarisability_Å3_per_formula_unit": 13.5, "static_permittivity_tensor": [[8.98, 0, -0.94], [0, 8.63, 0], [-0.94, 0, 9.28]], "electronic_permittivity_tensor": [[3.02, 0, 0.02], [0, 3.2, 0], [0.02, 0, 3.17]], "born_charges_e": [{"site": "Lu", "mean": 3.68, "tensor": [[3.27, -0.08, 0.03], [-0.09, 3.93, 0.13], [0.01, 0.07, 3.83]]}, {"site": "Si", "mean": 3.47, "tensor": [[3.61, -0.01, -0.02], [0.12, 3.42, 0.04], [0.02, -0.07, 3.39]]}, {"site": "O1", "mean": -1.97, "tensor": [[-1.73, 0.63, 0.51], [0.74, -2.42, -0.76], [0.52, -0.76, -1.77]]}, {"site": "O2", "mean": -2.05, "tensor": [[-2.23, -0.61, -0.37], [-0.6, -1.85, 0.13], [-0.39, 0.2, -2.06]]}, {"site": "O3", "mean": -2.05, "tensor": [[-1.9, 0.18, 0.61], [0.11, -2.37, -0.16], [0.63, -0.24, -1.88]]}, {"site": "O4", "mean": -2.07, "tensor": [[-1.89, -0.43, -0.5], [-0.54, -1.92, -0.11], [-0.52, -0.01, -2.39]]}], "infrared_active_frequencies_cm-1": [92, 110, 115, 142, 150, 154, 175, 212, 216, 229, 231, 266, 267, 310, 356, 389, 413, 442, 467, 471, 495, 510, 518, 568, 580, 841, 848, 885, 912, 942, 949, 1115, 1151], "permittivity_that_each_adds": [0.0, 0.38, 0.09, 0.07, 0.08, 0.59, 0.02, 0.4, 0.94, 0.35, 0.02, 0.44, 0.26, 0.43, 0.04, 0.01, 0.03, 0.02, 0.08, 0.0, 0.46, 0.24, 0.01, 0.01, 0.09, 0.0, 0.13, 0.17, 0.32, 0.0, 0.08, 0.05, 0.03], "other_optical_frequencies_cm-1": [57, 92, 96, 141, 151, 165, 203, 212, 247, 281, 316, 331, 339, 373, 422, 428, 431, 441, 477, 490, 511, 576, 667, 667, 907, 914, 914, 943, 945, 955], "highest_polar_longitudinal_frequency_cm-1": 1177}, "measured": ["Measured on Lu2Si2O7 (C2/m): refractive index 1.74 (Ce-doped)."], "ground_state": {"method": "r²SCAN", "program": "dft", "energy_above_hull_meV_per_atom": 0, "magnetic_order": "none"}, "notes_on_the_results": {"notes": ["Of the 5.84 that the ions add to the mean permittivity, 0.94 comes from the vibration at 216 cm⁻¹ (kinetic energy 68% O, 21% Lu and 10% Si) and 0.59 from that at 154 cm⁻¹ (55% O and 35% Lu). The lowest vibration that adds 0.1 or more is at 110 cm⁻¹ (68% O and 25% Lu), and adds 0.38. The polar vibrations' mean frequency, weighted by what each adds and taken over inverse squares, is 215 cm⁻¹.", "The lowest optical vibration's kinetic energy is 80% Lu and 13% O, and the highest one's 81% O and 19% Si.", "The structure's symmetry forbids piezoelectricity."]}, "run_times": {"this_property": ["r²SCAN DFPT Γ-point phonons, permittivity and Born charges with their ground state (22 atoms, 40 k-points, further k-points of its own for the field's response): 1.9 min on 16 vCPUs (Intel Xeon)."]}}